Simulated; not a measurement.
{"property": "binding energies and charge levels of a defect pair", "host": "wurtzite GaN", "formula": "GaN", "space_group": "P6_3mc", "defect": "Ca on a site of Ga next to S on a site of N", "symbol": "Ca_Ga–S_N", "method": "The defects' values and the gaps are calculated by DFT, and not measured. The main ones are the hybrid HSE06's, with r²SCAN's beside them where those were obtained. The program is the DFT code, a plane-wave PAW code, at 420 eV, with one mean-value k-point in each supercell. In every functional the cell is held at r²SCAN's lattice, and the host's sites and the distances between them are r²SCAN's. At each charge r²SCAN relaxed many starts in the small cell (sites, bonds made or broken, spins and random moves), and the best of those in the main cell. HSE06 then relaxed the best few at the charges that might be stable, with further starts where a carrier might settle on one atom. Charged cells have Kumagai and Oba's correction (Phys. Rev. B 89, 195205), by our own code, with the static permittivity. Band edges are the perfect crystal's in the same functional, a hybrid's from a coarse mesh plus r²SCAN's change to a fine one, and they aren't shifted to the measured gap. As a check of the size, r²SCAN's lowest structures were relaxed again in the large cell. There is no spin–orbit coupling, dispersion term or vibrational energy. Each run's spin is collinear and fixed. Open shells with no net spin were tried only on dangling bonds in a covalent crystal, or where some moments had turned over by themselves. Holes on separate anions were mostly tried only with parallel spins, so their net spin is undecided.", "known_error": "Against 60 measured levels of pairs, most of them in Si and none a deep one in an oxide, this method's HSE06 missed by 0.09 eV on average and by at most 0.42, so close levels or spins may be in the wrong order, and 14 of the 60 came out metastable or at or beyond a band's edge. Against 18 measured binding energies HSE06 missed by 0.21 eV on average and by at most 0.74, nearly always binding too strongly. Other functionals' values weren't checked against measurements. Levels in wide-gap oxides and nitrides are probably less sure, since they move with the share of exact exchange. The large cell moved about 95% of r²SCAN's levels and bindings by 0.09 eV or less, though it tends to move a layered host's further. Searching 61 defects again, with three times the random moves, found a lower state in HSE06 for 5 of them, by 0.2 to 0.5 eV, and at 7 of 183 stable charges.", "definitions": "The two parts are nearest neighbours of their kinds of site, and an interstitial lies beside its partner or on an atom beside it. A binding energy is the separate parts' energy less the pair's, so it's positive where they attract. At a fixed charge the parts share it in the cheapest way that their counted states allow, which may leave a hole (h⁺) or an electron (e⁻) to the crystal. At a given Fermi level each has its own stable charge, and electrons come and go at that level. A neutral defect is the lowest of its neutral state and its charged ones with their carriers given to the crystal, at the band's edge or self-trapped. Each charge has the lowest sites, shape and spin that were found for it, so a level may join states on unlike sites. Levels are thermodynamic. Stable charges, structures and unlabelled values are HSE06's. A level at or just beyond an edge is of a localised state, and may lie inside the real gap, above all where HSE06's is too narrow. Another functional's values are for the same charges, from its own valence band, and may lie outside its own gap. They're left out where no such state was obtained in it, or its lowest isn't counted. A state isn't counted if a carrier has over 30% of its weight spread on the far half of the atoms, so shallow, hydrogen-like levels are missing, and such a donor or acceptor shows as charged across the gap. Nor is one in which the host breaks down at an extreme charge, by joining its anions with more holes than the parts bring or by further atoms leaving their sites, though most that have a milder charge's shape do count, as do most pairs with v_O at +2. Such states weren't searched in full. A state's energy is its cell's less the perfect cell's, with its electrons exchanged at the valence band's top and no reservoir for its atoms. Its nearest atoms are in Å from its middle. An atom's moment is the spin in its share of the cell, which can be a neighbour's dangling bond's. A small v is a vacancy.", "notes_with_values_in_HSE06_unless_they_name_another_method": [], "band_gap_eV": {"HSE06": 3.2, "r2SCAN": 2.35}, "binding_energies": {"at_fixed_charge": [{"reaction": "Ca_Ga(0) + S_N(+1) → Ca_Ga–S_N(+1)", "binding_eV": {"HSE06": 0.25, "r2SCAN": 0.26, "r2SCAN_in_the_large_cell": 0.29}}, {"reaction": "Ca_Ga(-1) + S_N(+1) → Ca_Ga–S_N(0)", "binding_eV": {"HSE06": 0.46, "r2SCAN": 0.46, "r2SCAN_in_the_large_cell": 0.48}}], "by_fermi_level_in_HSE06": [{"fermi_level": "the valence band's top", "reaction": "Ca_Ga(+1) + S_N(+1) + e⁻ → Ca_Ga–S_N(+1)", "binding_eV": {"HSE06": 0.22}}, {"fermi_level": "mid-gap", "reaction": "Ca_Ga(-1) + S_N(+1) → Ca_Ga–S_N(0)", "binding_eV": {"HSE06": 0.46}}, {"fermi_level": "the conduction band's bottom", "reaction": "Ca_Ga(-1) + S_N(+1) → Ca_Ga–S_N(0)", "binding_eV": {"HSE06": 0.46}}], "between_neutral_defects_in_HSE06": {"binding_eV": {"HSE06": 3.17}, "with_their_carriers_in_the_crystal": ["S_N(+1)"]}, "further_apart_in_r2SCAN": {"charge": 0, "about": "Some pairings beyond nearest neighbours, on the nearest pair's kinds of site, each relaxed once at its spin, with no search. A negative energy means that it's bound more strongly.", "pairings": [{"sites_apart_Å": 3.23, "energy_above_the_nearest_pair_eV": {"r2SCAN": -0.35}}, {"sites_apart_Å": 3.73, "energy_above_the_nearest_pair_eV": {"r2SCAN": -0.02}}, {"sites_apart_Å": 3.74, "energy_above_the_nearest_pair_eV": {"r2SCAN": 0.06}}, {"sites_apart_Å": 4.54, "energy_above_the_nearest_pair_eV": {"r2SCAN": 0.19}}, {"sites_apart_Å": 4.54, "energy_above_the_nearest_pair_eV": {"r2SCAN": 0.2}}]}}, "stable_charges_in_HSE06": [1, 0], "charge_transition_levels": [{"transition": "(+1/0)", "above_valence_band_eV": {"HSE06": 0.28, "r2SCAN": -0.04, "r2SCAN_in_the_large_cell": -0.04}, "below_conduction_band_in_HSE06_eV": 2.92}], "parts_alone": {"Ca_Ga": {"stable_charges_in_HSE06": [1, 0, -1], "charge_transition_levels": [{"transition": "(+1/0)", "above_valence_band_eV": {"HSE06": 0.03}, "below_conduction_band_in_HSE06_eV": 3.17}, {"transition": "(0/-1)", "above_valence_band_eV": {"HSE06": 0.49, "r2SCAN": 0.16, "r2SCAN_in_the_large_cell": 0.16}, "below_conduction_band_in_HSE06_eV": 2.71}]}, "S_N": {"stable_charges_in_HSE06": [1], "charge_transition_levels": []}}, "states": [{"method": "HSE06", "charge": 2, "stable_for_fermi_levels_eV": null, "net_spin_μB": 2, "structure": "One Ca lies 0.64 Å from a 4-fold site of Ga, with 4 N at 2.15 to 2.48 Å and 1 S at 2.53 Å. One S lies on a 4-fold site of N, with 3 Ga at 2.24 to 2.26 Å and 1 Ca at 2.53 Å. Those two atoms are 2.53 Å apart. Its largest moments, in μB, are 0.75 on N and 0.75 on N.", "energy_eV": {"HSE06": 1448.554}, "of_which_Kumagai_Oba_correction_eV": 0.807}, {"method": "HSE06", "charge": 1, "stable_for_fermi_levels_eV": [0.0, 0.28], "net_spin_μB": 1, "structure": "One Ca lies 0.61 Å from a 4-fold site of Ga, with 4 N at 2.18 to 2.53 Å and 1 S at 2.53 Å. One S lies on a 4-fold site of N, with 3 Ga at 2.23 to 2.24 Å and 1 Ca at 2.53 Å. Those two atoms are 2.53 Å apart. Its largest moments, in μB, are 0.76 on N.", "energy_eV": {"HSE06": 1448.367}, "of_which_Kumagai_Oba_correction_eV": 0.249, "nearest_atoms": ["Ca -0.03 -0.02 -1.26", "S 0.03 0.02 1.26", "N 1.89 -1.03 -1.40", "N 0.05 2.15 -1.40", "N -1.95 -1.11 -1.45", "Ga -1.79 -1.02 2.03", "Ga 0.04 2.13 2.02", "Ga 1.87 -1.02 2.01", "N 0.04 0.03 -3.79"], "next_state_found": {"method": "HSE06", "higher_by_eV": {"HSE06": 0.18}, "net_spin_μB": 1, "structure": "One S lies on a 4-fold site of N, with 3 Ga at 2.23 to 2.25 Å and 1 Ca at 2.54 Å. One Ca lies 0.65 Å from a 4-fold site of Ga, with 3 N at 2.16 to 2.21 Å and 1 S at 2.54 Å. Those two atoms are 2.54 Å apart. Its largest moments, in μB, are 0.77 on N."}}, {"method": "HSE06", "charge": 0, "stable_for_fermi_levels_eV": [0.28, 3.2], "net_spin_μB": 0, "structure": "One Ca lies 0.57 Å from a 4-fold site of Ga, with 4 N at 2.19 to 2.56 Å and 1 S at 2.52 Å. One S lies on a 4-fold site of N, with 3 Ga at 2.23 Å and 1 Ca at 2.52 Å. Those two atoms are 2.52 Å apart.", "energy_eV": {"HSE06": 1448.644}, "of_which_Kumagai_Oba_correction_eV": 0, "nearest_atoms": ["Ca 0.00 0.00 -1.26", "S 0.00 0.00 1.26", "N 1.89 -1.09 -1.45", "N 0.00 2.18 -1.45", "N -1.89 -1.08 -1.45", "Ga -1.84 -1.05 1.98", "Ga 0.00 2.11 1.98", "Ga 1.83 -1.05 1.98", "N 0.01 0.01 -3.82"], "next_state_found": {"method": "HSE06", "higher_by_eV": {"HSE06": 0.17}, "net_spin_μB": 0, "structure": "One S lies on a 4-fold site of N, with 3 Ga at 2.23 to 2.25 Å and 1 Ca at 2.53 Å. One Ca lies 0.59 Å from a 4-fold site of Ga, with 3 N at 2.18 to 2.19 Å and 1 S at 2.53 Å. Those two atoms are 2.53 Å apart."}}], "search": {"charges_tried": [-2, -1, 0, 1, 2, 3, 4], "r2SCAN_relaxations_in_the_small_cell": 437, "r2SCAN_relaxations_in_the_main_cell": 26, "HSE06_relaxations": 11}, "host_crystal": {"lattice": "relaxed in r²SCAN", "primitive_cell_Å": ["3.1830 0.0000 0.0000", "-1.5915 2.7566 0.0000", "0.0000 0.0000 5.1833"], "atoms_Å": ["Ga 0.0000 1.8377 0.0001", "Ga 1.5915 0.9189 2.5917", "N 0.0000 1.8377 1.9530", "N 1.5915 0.9189 4.5447"], "static_permittivity_in_r2SCAN_xx_yy_zz": [9.6, 9.6, 10.6], "supercells": {"small": {"atoms": 72, "nearest_image_Å": 9.9}, "main": {"atoms": 156, "nearest_image_Å": 12.6, "matrix": [[3, -1, 1], [-2, -3, 2], [1, -2, -2]], "k_point": [0.23, 0.27, 0.25]}, "large": {"atoms": 312, "nearest_image_Å": 16.4}}}, "run_times": ["search of many r²SCAN relaxations, four at a time, in the small cell, 11 runs (72 atoms): 372 to 2,254 s each on 16 vCPUs (AMD EPYC).", "r²SCAN relaxation, in the main cell, 32 runs: 49 to 300 s each on 8 vCPUs (AMD EPYC, Intel Xeon).", "HSE06 band edges, in the primitive cell (4 atoms): 11 s on 32 vCPUs (AMD EPYC).", "r²SCAN band edges, in the primitive cell, 2 runs (4 atoms): 6 to 9 s each on 32 vCPUs (AMD EPYC).", "HSE06 relaxation, in the main cell, 12 runs: 6 to 27 s each on one H100.", "r²SCAN relaxation, in the large cell: 58 s on 32 vCPUs (AMD EPYC).", "r²SCAN relaxation, in the large cell, 3 runs: 6 to 11 s each on one H100."]}